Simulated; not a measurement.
{"formula": "Y2Pt4CuP3", "space_group": "P-4m2", "property": "electric field gradients and quadrupole couplings", "method": {"name": "r²SCAN", "program": "dft", "known_error": "In our tests on 74 crystals, 83 quadrupole couplings of various elements lay typically 10% from the measured ones, and within 25% four times in five, though small ones can be far off."}, "notes": ["The gradients are for atoms at rest. Vzz is the tensor's principal value of largest size. A coupling is the size of eQVzz/h, for the isotope's tabulated quadrupole moment Q (Stone, IAEA, INDC(NDS)-0833, 2021). A site's number counts its element's sites in the structure's order.", "Spin–orbit coupling is left out, which can move the gradients at and beside Pt. In our tests it moved some heavy elements' by next to nothing, and Bi's in Bi₂Se₃ by over half."], "caution": "Some of these results are doubtful; see the notes after them.", "structure": {"cell": {"a": 4.181, "c": 9.663}, "sites": [["Y", "2g", 0, 0.5, 0.2493], ["Pt", "1a", 0, 0, 0], ["Pt", "1b", 0.5, 0.5, 0], ["Pt", "2g", 0, 0.5, 0.6283], ["Cu", "1c", 0.5, 0.5, 0.5], ["P", "1d", 0, 0, 0.5], ["P", "2g", 0, 0.5, 0.8649]], "relaxed_in": "r²SCAN", "starting_structure": "a calculated one from the Alexandria database"}, "values": {"sites": {"Y": {"Vzz_1e21_V_per_m2": -1.33, "asymmetry": 0.97}, "Pt1": {"Vzz_1e21_V_per_m2": null}, "Pt2": {"Vzz_1e21_V_per_m2": null}, "Pt3": {"Vzz_1e21_V_per_m2": null}, "Cu": {"Vzz_1e21_V_per_m2": 0.8, "asymmetry": 0.0, "Vzz_axis": "along c", "isotope": "63Cu", "quadrupole_coupling_size_MHz": 4.23, "highest_NQR_line_MHz": 2.12}, "P1": {"Vzz_1e21_V_per_m2": -0.15, "asymmetry": 0.0}, "P2": {"Vzz_1e21_V_per_m2": -0.93, "asymmetry": 0.76}}}, "ground_state": {"method": "r²SCAN", "program": "dft", "energy_above_hull_meV_per_atom": 142, "magnetic_order": "none"}, "notes_on_the_results": {"notes": ["In 10²¹ V/m², Vzz comes out as −2.96 (asymmetry 0.00) at Pt1, −3.43 (asymmetry 0.00) at Pt2 and +10.8 (asymmetry 0.42) at Pt3. That isn't given as a value, since it's what is left of large parts that cancel, on which our codes have disagreed.", "At Cu, a coarser mesh of k-points changes the gradient by 6%.", "By Löwdin's projections, Cu's d orbitals hold 9.75 electrons, and dxy + dx²−y² − (dxz + dyz)/2 − dz² is −0.01, with z along the axis of Vzz. These counts move charge from anions to cations, so they compare only between sites with like neighbours, and to about 0.03 electron. A positive imbalance makes Vzz more positive, but uneven p orbitals, which aren't counted, often outweigh it.", "At Y, P1 and P2, a coarser mesh of k-points may change the gradient by up to a quarter, or by 0.04 × 10²¹ V/m² where it is small.", "Where the asymmetry is near 1, Vzz's sign and axis say little."]}, "run_times": {"this_property": ["r²SCAN single point with electric field gradients, 2 runs (10 atoms): 30 s (1,152 k-points) and 37 s (2,352 k-points) on 16 vCPUs (Intel Xeon).", "r²SCAN single point (10 atoms, 576 k-points): 66 s on 4 vCPUs (Intel Xeon).", "Together these used 22 vCPU-minutes."]}}